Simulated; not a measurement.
{"formula": "Sc3O2F5", "space_group": "Pnma", "property": "refractive index and optical absorption", "method": {"name": "r²SCAN by independent particles, moved to HSE06's gap, without excitons, local fields, phonons or spin–orbit coupling", "program": "dft", "known_error": "In our tests on 54 crystals with direct gaps over 1.2 eV, it missed the refractive index measured below the gap by 3% on average, while Abbe numbers were about a quarter too high, and absorption near the edge was often only half the measured."}, "notes": ["The onsets share the error of HSE06's gap. In our tests on 19 crystals other than halides to which it gave over 6 eV, HSE06 missed the measured gap, mostly an edge of absorption, by 0.65 eV on average, and was usually too narrow.", "Coordinates of k are in the reciprocal axes of the conventional cell.", "The remaining notes are on the crystal's structure and ground state.", "The gap of a halide in r²SCAN is typically 25 to 35% too narrow, by our tests."], "values": {"refractive_index_at_long_wavelengths": 1.76, "electronic_permittivity": 3.11, "refractive_index_at_589_nm": 1.79, "refractive_index_at_589_nm_by_polarisation": {"along a": 1.82, "along b": 1.77, "along c": 1.76}, "birefringence_at_long_wavelengths": 0.05, "birefringence_at_589_nm": 0.055, "abbe_number": 53, "onset_of_direct_absorption_at_1_per_μm_eV": 6.86, "onset_above_band_gap_eV": 0.07, "onset_of_direct_absorption_at_10_per_μm_eV": 7.17, "direct_absorption_at_589_nm_per_μm": 0, "efficiency_of_an_ideal_solar_cell_0.5_μm_thick_by_direct_absorption_percent": 0.0}, "structure": {"cell": {"a": 5.263, "b": 16.363, "c": 4.972}, "sites": [["Sc", "4c", 0.2359, 0.25, 0.0466], ["Sc", "8d", 0.1672, 0.097, 0.4578], ["O", "8d", 0.0408, 0.6691, 0.7991], ["F", "4c", 0.0983, 0.25, 0.6537], ["F", "8d", 0.1215, 0.5159, 0.7155], ["F", "8d", 0.1642, 0.6225, 0.3189]], "relaxed_in": "r²SCAN", "starting_structure": "a guess, made by putting other elements into another crystal's structure, and relaxing or resizing it with learned potentials"}, "ground_state": {"method": "r²SCAN", "program": "dft", "energy_above_hull_meV_per_atom": 3, "magnetic_order": "none"}, "notes_on_the_results": {"notes": ["Every transition is moved up by 1.40 eV, which makes the least direct gap 6.86 eV, as in HSE06. The band gap in HSE06 is 6.80 eV, and without phonons nothing is absorbed between the two.", "The transition across r²SCAN's least direct gap, at a point near k = (0, 0, 0.33), is weak: its Kane energy 2|p|²/m is 0.82 eV, as a mean over polarisations (2.4 along a, 0.00 along b and 0.00 along c). That is summed over the 2 transitions within about 0.03 eV of the lowest. The first transition at that point whose mean Kane energy is 1 eV or more lies 0.87 eV higher.", "Some polarisation reaches 1 per μm at 6.86 eV, and at 7.09 eV all of them do, a spread of 0.23 eV. By axis, it is first reached at 6.86 eV along a, 7.09 eV along b and 7.00 eV along c.", "Up to 14 eV, the mean ε₂, smoothed by 0.1 eV, has a peak of 5.5 at 10.0 eV."]}, "run_times": {"this_property": ["HSE06 single point with band energies (40 atoms, 12 k-points, bands at 8 k-points): 38 s on 16 vCPUs (AMD EPYC).", "r²SCAN single point with independent-particle optics (40 atoms, 36 k-points, 321 bands, k·p interpolation between the k-points): 3.7 min on 4 vCPUs (AMD EPYC).", "r²SCAN single point with independent-particle optics (40 atoms, 36 k-points, 1 k-point for the optics, 127 empty bands): 63 s on 4 vCPUs (AMD EPYC).", "Together these used 29 vCPU-minutes."]}}